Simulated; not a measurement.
{"title": "The resistivity that Al3Zr (L12)'s own point defects add", "method": "Plane-wave PAW DFT, at 570 eV with a Fermi–Dirac smearing of 0.1 eV. In a small cell of 64 sites, r²SCAN relaxed each defect from one or more shaken starts with no symmetry, and the lowest end was searched for lower electronic and magnetic states in each functional but LAK, which is run without spin, and only where r²SCAN finds no moment. A moment that gains under 0.01 eV is dropped. That form, and up to two within 0.2 eV of it, were then relaxed with their symmetry held in a large cell of 216 sites at the crystal's own lattice, which chose between them. The resistivity is that of a lone defect in the infinite metal, to all orders in the large cell's self-consistent potential (on 4×4×4 k-points), and is averaged over its equivalent sites and orientations. One at.% is one defect for each 100 of the crystal's atoms. PBEsol, RPBE and LAK take the same structure, scaled to their own volume of the crystal. It's the cold, dilute limit, with no phonons, clusters or Kondo effect, and with no spin–orbit coupling unless that is named.", "our tests": "In our r²SCAN tests on about ten symmetric defects in six good metals, a denser mesh or a smearing of 0.04 eV changed the resistivity by at most 2%, and a cell of half the size by at most 4% (or 5% for one very weak scatterer). On 28 impurities' places, about twice as many fresh starts of the same kinds found nothing lower by more than about 0.01 eV, but other kinds of start often did. The functionals' spread is no bound on the error.", "lab check": "This method passed its lab check on elemental metals. The main method differed from the measured residual resistivities of 67 solutes and vacancies, in 12 elemental metals, by 30% on average, where our limit for passing is 35%. The 6 vacancies were off by a factor of 1.6 on average (5 too high), and the 12 solutes in cobalt by a factor of 1.6 on average (11 too low). The worst was a magnetic solute, too low by a factor of 4.9 in r²SCAN, but within a quarter in three other functionals. The main method differed from 6 less certain values, among them Ru's only two, by a factor of 2.3 on average. We found no measurement for Rh, Ir or a compound.", "host": {"formula": "Al3Zr", "structure": "L12", "space group": "Pm-3m (221)", "a, b and c in r²SCAN, Å": [4.087, 4.087, 4.087]}, "defects": [{"defect": "Zr between the sites", "the added resistivity in the dilute limit, in µΩ·cm per at.%, as a mean over directions": {"r²SCAN": 15.1, "PBEsol": 14.8, "RPBE": 14.8, "LAK": 15.6}, "the methods' range, as % of their mean": 5, "that resistivity from the small cell, in r²SCAN": {"relaxed": 13.1}, "the relaxed defect, in r²SCAN": {"nearest atoms' distances from it, Å (and those of their sites in the perfect crystal)": ["6 Al at 2.61 (2.04)"], "largest move of a host atom, Å": 0.57, "swelling of the crystal at a fixed number of sites, Å³, from the stress": 34.3}, "search": {"starts": 5, "of which ended in this form": 2, "next lowest ends, in r²SCAN": [{"eV higher, in the small cell": 3.46, "nearest atoms": {"Al": 9, "Zr": 4}, "shortest distance, Å": 2.71}, {"eV higher, in the small cell": 4.24, "nearest atoms": {"Zr": 1, "Al": 3}, "shortest distance, Å": 2.18}]}}, {"defect": "Al between the sites", "the added resistivity in the dilute limit, in µΩ·cm per at.%, as a mean over directions": {"r²SCAN": 13.8, "PBEsol": 12.3, "RPBE": 12.8, "LAK": 15.1}, "the methods' range, as % of their mean": 21, "that resistivity from the small cell, in r²SCAN": {"relaxed": 11.9}, "the relaxed defect, in r²SCAN": {"nearest atoms' distances from it, Å (and those of their sites in the perfect crystal)": ["6 Al at 2.55 (2.04)"], "largest move of a host atom, Å": 0.51, "swelling of the crystal at a fixed number of sites, Å³, from the stress": 21.9}, "search": {"starts": 4, "of which ended in this form": 2, "next lowest ends, in r²SCAN": [{"eV higher, in the small cell": 3.24, "nearest atoms": {"Al": 3, "Zr": 2}, "shortest distance, Å": 2.25}]}}, {"defect": "a vacancy on the Zr site", "the added resistivity in the dilute limit, in µΩ·cm per at.%, as a mean over directions": {"r²SCAN": 10.3, "PBEsol": 9.93, "RPBE": 9.61, "LAK": 10.1}, "the methods' range, as % of their mean": 7, "that resistivity from the small cell, in r²SCAN": {"relaxed": 10.1, "with the host's atoms left on their sites": 10.4}, "the relaxed defect, in r²SCAN": {"nearest atoms' distances from the empty site, Å (and those of their sites in the perfect crystal)": ["12 Al at 2.81 (2.89)"], "largest move of a host atom, Å": 0.08, "swelling of the crystal at a fixed number of sites, Å³, from the stress": -7.3}, "search": {"starts": 1}}, {"defect": "a vacancy on the Al site", "the added resistivity in the dilute limit, in µΩ·cm per at.%, as a mean over directions": {"r²SCAN": 5.21, "PBEsol": 4.86, "RPBE": 4.97, "LAK": 5.29}, "the methods' range, as % of their mean": 8, "that resistivity from the small cell, in r²SCAN": {"relaxed": 5.23, "with the host's atoms left on their sites": 5.81}, "the relaxed defect, in r²SCAN": {"nearest atoms' distances from the empty site, Å (and those of their sites in the perfect crystal)": ["8 Al at 2.84 (2.89)", "4 Zr at 2.92 (2.89)"], "largest move of a host atom, Å": 0.05, "swelling of the crystal at a fixed number of sites, Å³, from the stress": -3.3}, "search": {"starts": 1}}, {"defect": "Zr on the Al site", "the added resistivity in the dilute limit, in µΩ·cm per at.%, as a mean over directions": {"r²SCAN": 18.4, "PBEsol": 18.4, "RPBE": 18.3, "LAK": 18.2}, "the methods' range, as % of their mean": 1, "that resistivity from the small cell, in r²SCAN": {"relaxed": 18.1, "with the host's atoms left on their sites": 18.4}, "the relaxed defect, in r²SCAN": {"nearest atoms' distances from it, Å (and those of their sites in the perfect crystal)": ["8 Al at 2.88 (2.89)", "4 Zr at 3.00 (2.89)"], "largest move of a host atom, Å": 0.11, "swelling of the crystal at a fixed number of sites, Å³, from the stress": 11.7, "Bader charge, e": 0.63, "host atoms' median Bader charges, e": {"Zr": 0.79, "Al": -0.27}}, "search": {"starts": 1}}, {"defect": "Al on the Zr site", "the added resistivity in the dilute limit, in µΩ·cm per at.%, as a mean over directions": {"r²SCAN": 13.4, "PBEsol": 13.0, "RPBE": 13.0, "LAK": 13.2}, "the methods' range, as % of their mean": 3, "that resistivity from the small cell, in r²SCAN": {"relaxed": 13.3, "with the host's atoms left on their sites": 11.3}, "the relaxed defect, in r²SCAN": {"nearest atoms' distances from it, Å (and those of their sites in the perfect crystal)": ["12 Al at 2.82 (2.89)"], "largest move of a host atom, Å": 0.07, "swelling of the crystal at a fixed number of sites, Å³, from the stress": -1.3, "Bader charge, e": 0.13, "host atoms' median Bader charges, e": {"Zr": 0.79, "Al": -0.26}}, "search": {"starts": 1}}], "off its composition": {"about": "The host's chemical potentials are those of dilute vacancies and antisites (and of any self-interstitials that were calculated) at a low temperature. An excess is held by the commonest of them, as long as that has under 2% of its sites at 400 °C. Near that limit, or near a switch, several defects share it. In our tests the given value was then up to 45% off at that limit, and up to severalfold or more at a switch. No second phase is allowed for, so a real compound may not get that far off its composition.", "energies of formation at the exact composition, eV": {"Zr between the sites": {"r²SCAN": 3.56, "PBEsol": 3.7, "RPBE": 3.27}, "Al between the sites": {"r²SCAN": 3.45, "PBEsol": 3.62, "RPBE": 3.32}, "a vacancy on the Zr site": {"r²SCAN": 0.6, "PBEsol": 0.67, "RPBE": 0.51}, "a vacancy on the Al site": {"r²SCAN": 0.6, "PBEsol": 0.67, "RPBE": 0.51}, "Zr on the Al site": {"r²SCAN": 1.02, "PBEsol": 0.91, "RPBE": 0.8}, "Al on the Zr site": {"r²SCAN": 1.56, "PBEsol": 1.45, "RPBE": 1.34}}, "an excess of Al": {"is held by": {"r²SCAN": "a vacancy on the Zr site", "PBEsol": "a vacancy on the Zr site", "RPBE": "a vacancy on the Zr site"}, "added resistivity in the dilute limit, µΩ·cm for each at.% more Al": {"r²SCAN": 13.7, "PBEsol": 13.2, "RPBE": 12.8}}, "the switch for Zr": "As the excess grows another defect takes it over, unless a second phase forms first. In equilibrium at 400 °C, with no vibrations, the fraction of their sites that each has at that switch is about 4e-04 in r²SCAN, 4e-05 in PBEsol and 8e-04 in RPBE.", "an excess of Zr, below the switch": {"is held by": {"r²SCAN": "a vacancy on the Al site", "PBEsol": "a vacancy on the Al site", "RPBE": "a vacancy on the Al site"}, "added resistivity in the dilute limit, µΩ·cm for each at.% more Zr": {"r²SCAN": 20.8, "PBEsol": 19.4, "RPBE": 19.9}}, "an excess of Zr, above the switch": {"is held by": {"r²SCAN": "Zr on the Al site", "PBEsol": "Zr on the Al site", "RPBE": "Zr on the Al site"}, "added resistivity in the dilute limit, µΩ·cm for each at.% more Zr": {"r²SCAN": 18.4, "PBEsol": 18.4, "RPBE": 18.3}}}, "series": ["The resistivity of compounds for wiring that are off their composition", "The resistivity of self-interstitials in conductors for wiring", "The resistivity of vacancies in conductors for wiring", "The resistivity of antisites in conductors for wiring"], "structures, in r²SCAN": {"crystal": {"primitive vectors, Å": [[4.0868, 0.0, 0.0], [0.0, 4.0868, 0.0], [0.0, 0.0, 4.0868]], "atoms, Å": ["Zr 0 0 0", "Al 0 2.0434 2.0434", "Al 2.0434 0 2.0434", "Al 2.0434 2.0434 0"], "supercell, in primitive vectors": [[3, 0, 3], [0, 3, 3], [0, -3, 3]]}, "Zr between the sites": {"place in the crystal, Å": [2.043, 2.043, 2.043], "nearest atoms, from there": ["Zr 0 0 0", "Al 0 2.612 0", "Al -2.612 0 0", "Al 0 -2.612 0", "Al 0 0 -2.612", "Al 0 0 2.612", "Al 2.612 0 0", "Zr -1.989 1.989 -1.989", "Zr -1.989 -1.989 -1.989", "Zr -1.989 -1.989 1.989", "Zr -1.989 1.989 1.989", "Zr 1.989 1.989 -1.989", "Zr 1.989 1.989 1.989", "Zr 1.989 -1.989 1.989", "Zr 1.989 -1.989 -1.989"]}, "Al between the sites": {"place in the crystal, Å": [2.043, 2.043, 2.043], "nearest atoms, from there": ["Al 0 0 0", "Al 0 2.554 0", "Al -2.554 0 0", "Al 0 -2.554 0", "Al 0 0 -2.554", "Al 0 0 2.554", "Al 2.554 0 0", "Zr -1.99 1.99 -1.99", "Zr -1.99 -1.99 -1.99", "Zr -1.99 -1.99 1.99", "Zr -1.99 1.99 1.99", "Zr 1.99 1.99 -1.99", "Zr 1.99 1.99 1.99", "Zr 1.99 -1.99 1.99", "Zr 1.99 -1.99 -1.99"]}, "a vacancy on the Zr site": {"place in the crystal, Å": [0.0, 0.0, 0.0], "nearest atoms, from there": ["Al 0 1.985 1.985", "Al 1.985 0 1.985", "Al 1.985 1.985 0", "Al 0 1.985 -1.985", "Al 1.985 0 -1.985", "Al 0 -1.985 -1.985", "Al 0 -1.985 1.985", "Al 1.985 -1.985 0", "Al -1.985 -1.985 0", "Al -1.985 0 -1.985", "Al -1.985 0 1.985", "Al -1.985 1.985 0", "Zr 0 4.092 0", "Zr 0 0 4.092", "Zr 0 0 -4.092", "Zr 0 -4.092 0", "Zr 4.092 0 0", "Zr -4.092 0 0"]}, "a vacancy on the Al site": {"place in the crystal, Å": [0.0, 2.043, 2.043], "nearest atoms, from there": ["Al 2.006 2.017 0", "Al 2.006 -2.017 0", "Al 2.006 0 -2.017", "Al 2.006 0 2.017", "Al -2.006 -2.017 0", "Al -2.006 0 -2.017", "Al -2.006 0 2.017", "Al -2.006 2.017 0", "Zr 0 2.064 -2.064", "Zr 0 -2.064 -2.064", "Zr 0 -2.064 2.064", "Zr 0 2.064 2.064", "Al 0 4.058 0", "Al 0 0 4.058", "Al 0 0 -4.058", "Al 0 -4.058 0", "Al 4.11 0 0", "Al -4.11 0 0"]}, "Zr on the Al site": {"place in the crystal, Å": [0.0, 2.043, 2.043], "nearest atoms, from there": ["Zr 0 0 0", "Al 2.041 2.034 0", "Al 2.041 -2.034 0", "Al 2.041 0 -2.034", "Al 2.041 0 2.034", "Al -2.041 -2.034 0", "Al -2.041 0 -2.034", "Al -2.041 0 2.034", "Al -2.041 2.034 0", "Zr 0 2.12 -2.12", "Zr 0 -2.12 -2.12", "Zr 0 -2.12 2.12", "Zr 0 2.12 2.12", "Al 4.066 0 0", "Al -4.066 0 0", "Al 0 4.082 0", "Al 0 0 4.082", "Al 0 0 -4.082", "Al 0 -4.082 0"]}, "Al on the Zr site": {"place in the crystal, Å": [0.0, 0.0, 0.0], "nearest atoms, from there": ["Al 0 0 0", "Al 0 1.993 1.993", "Al 1.993 0 1.993", "Al 1.993 1.993 0", "Al 0 1.993 -1.993", "Al 1.993 0 -1.993", "Al 0 -1.993 -1.993", "Al 0 -1.993 1.993", "Al 1.993 -1.993 0", "Al -1.993 -1.993 0", "Al -1.993 0 -1.993", "Al -1.993 0 1.993", "Al -1.993 1.993 0", "Zr 0 4.129 0", "Zr 0 0 4.129", "Zr 0 0 -4.129", "Zr 0 -4.129 0", "Zr 4.129 0 0", "Zr -4.129 0 0"]}}, "run_times": ["r²SCAN relaxation of the perfect crystal (4 atoms): 8 s on 8 vCPUs (AMD EPYC).", "r²SCAN relaxations from several starts, without symmetry, in the DFT code, 6 runs (63 to 65 atoms): 262 to 804 s each on 16 vCPUs (AMD EPYC).", "r²SCAN search for lower electronic states in the DFT code, 6 runs (63 to 65 atoms): 117 to 241 s each on 16 vCPUs (AMD EPYC).", "PBEsol stresses of the perfect crystal, for its volume, in the DFT code (4 atoms): 16 s on 8 vCPUs (AMD EPYC).", "PBEsol search for lower electronic states in the DFT code, 6 runs (63 to 65 atoms): 55 to 77 s each on 16 vCPUs (AMD EPYC).", "RPBE stresses of the perfect crystal, for its volume, in the DFT code (4 atoms): 15 s on 8 vCPUs (AMD EPYC).", "RPBE search for lower electronic states in the DFT code, 6 runs (63 to 65 atoms): 57 to 83 s each on 16 vCPUs (AMD EPYC).", "r²SCAN relaxation, 6 runs (215 to 217 atoms): 67 to 131 s each on 16 vCPUs (AMD EPYC).", "r²SCAN residual resistivity in the DFT code, 16 runs (63 to 217 atoms): 33 to 570 s each on 16 vCPUs (AMD EPYC).", "PBEsol residual resistivity in the DFT code, 6 runs (215 to 217 atoms): 204 to 344 s each on 16 vCPUs (AMD EPYC).", "RPBE residual resistivity in the DFT code, 6 runs (215 to 217 atoms): 242 to 385 s each on 16 vCPUs (AMD EPYC).", "LAK stresses of the perfect crystal, for its volume, in the DFT code (4 atoms): 13 s on 8 vCPUs (AMD EPYC).", "LAK residual resistivity in the DFT code, 6 runs (215 to 217 atoms): 267 to 430 s each on 16 vCPUs (AMD EPYC).", "r²SCAN single point on the perfect supercell in the DFT code, 2 runs (64 to 216 atoms): 10 to 37 s each on 16 vCPUs (AMD EPYC).", "PBEsol single point on the perfect supercell in the DFT code (216 atoms): 40 s on 16 vCPUs (AMD EPYC).", "RPBE single point on the perfect supercell in the DFT code (216 atoms): 30 s on 16 vCPUs (AMD EPYC).", "r²SCAN stresses of the perfect crystal, for its volume, in the DFT code (4 atoms): 11 s on 8 vCPUs (AMD EPYC)."]}